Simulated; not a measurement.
{"formula": "Ni2IrZn", "space_group": "Cm", "property": "Mössbauer parameters", "of": {"nucleus": "193Ir"}, "method": {"name": "r²SCAN", "program": "dft", "known_error": "These runs use the DFT code's usual PAW data, as the ground state did."}, "notes": ["The hyperfine field rests on the calculated magnetic order, leaves out its orbital and dipolar parts, which can be as large, and isn't given as a value. It has hardly been tested at this nucleus, and may be several times off.", "Spin–orbit coupling is left out, which can move the gradients at and beside Ir. In our tests it moved some heavy elements' by next to nothing, and Bi's in Bi₂Se₃ by over half.", "The gradients are those of the magnetic state, whose order, uneven filling of the orbitals or slight distortion can give a site a gradient or an asymmetry that the structure's symmetry forbids.", "The remaining notes are on the crystal's structure and ground state.", "r²SCAN can give a metal moments that are too large, or that the real one lacks, and can choose the wrong order."], "caution": "The crystal's structure or ground state is in some doubt; see the notes after the results.", "structure": {"cell": {"a": 8.504, "b": 2.634, "c": 4.418, "beta": 101.3}, "sites": [["Ni", "2a", 0, 0, 0], ["Ni", "2a", 0.2523, 0, 0.7427], ["Ir", "2a", 0.5042, 0, 0.5133], ["Zn", "2a", 0.7487, 0, 0.2295]], "relaxed_in": "r²SCAN", "starting_structure": "a calculated one from the Alexandria database"}, "values": {"sites": {"Ir": {"isomer_shift_mm_per_s": 0.63, "quadrupole_splitting_mm_per_s": -0.66, "Vzz_1e21_V_per_m2": -4.23, "asymmetry": 0.28, "Vzz_axis": "along b (towards a neighbouring Ir)", "contact_hyperfine_field_T": null}}}, "ground_state": {"method": "r²SCAN", "program": "dft", "energy_above_hull_meV_per_atom": 36, "magnetic_order": "antiferromagnetic"}, "notes_on_the_results": {"notes": ["The parameters are for atoms at rest. Velocities are for the γ ray of 73 keV. The splitting has the sign of eQVzz, for the ground level's tabulated quadrupole moment Q of +751 mb (Stone, IAEA, INDC(NDS)-0833, 2021).", "At Ir the calculation gives a contact hyperfine field of size 11.8 T.", "By Löwdin's projections in the DFT code, Ir's d orbitals hold 8.17 electrons, and dxy + dx²−y² − (dxz + dyz)/2 − dz² is +0.21, with z along the axis of Vzz. These counts move charge from anions to cations, so they compare only between sites with like neighbours, and to about 0.03 electron. A positive imbalance makes Vzz more positive, but uneven p orbitals, which aren't counted, often outweigh it.", "The isomer shift is against Ir metal, from the density at the nucleus by a straight line that is fitted to the measured shifts of 7 sites. So few sites make the known error itself unsure, and five of them are complex ions, which we calculated in salts of our own choice.", "The remaining notes are on the crystal's structure and ground state.", "Another structure of this formula, one from Alexandria in space group Cmmm, lies 25 meV per atom below the crystal."]}, "run_times": {"this_property": ["r²SCAN single point with electric field gradients (8 atoms, 4,320 k-points, spin-polarised): 1.8 min on 16 vCPUs (Intel Xeon).", "r²SCAN single point with electric field gradients on a coarser k-mesh as a check (8 atoms, 1,920 k-points, spin-polarised): 83 s on 16 vCPUs (Intel Xeon).", "r²SCAN single point (8 atoms, 2,592 k-points, spin-polarised): 2.4 min on 16 vCPUs (Intel Xeon).", "Together these used 89 vCPU-minutes."]}}